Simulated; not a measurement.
{"formula": "Y3Sc3NiTe2", "space_group": "P-62m", "property": "surface energy and work function", "of": {"face": "(1 1 -2 0)", "terminations": ["Sc, with 2 Y at 0.26 Å beneath it as cut", "2 Sc, with NiTe2 at 0.91 Å beneath it as cut"]}, "method": {"name": "r²SCAN on a slab", "program": "dft", "known_error": "In our r²SCAN tests on four faces of Fe and Ni, work functions were 0.25 to 1.0 eV too low, and Fe's mean surface energy matched measurement; other magnets' are untested."}, "notes": ["The slab was started in the crystal's magnetic order, and no other was tried at the face.", "The surface stress is rough: in our test on one face of a metal, it went from 0.8 to 1.9 N/m with the mesh and the thickness.", "The cut breaks 18.2 Y–Sc (3.36 to 3.64 Å), 7.3 Sc–Te (3.17 Å), 7.3 Y–Te (3.16 Å) and 1.8 Y–Ni (3.11 Å) bonds per nm², for the two new faces together.", "The slab's two sides differ, so its energy and stress are their means, and any pair of numbers is in the order of the terminations.", "The slab is bare and stoichiometric. A learned potential (PET-OMat) chose its cut and starting positions, from which r²SCAN relaxed it, with its middle held. A reconstruction may have been missed, and no other thickness was tried.", "The values leave out spin–orbit coupling."], "caution": "The crystal's structure or ground state is in some doubt; see the notes after the results.", "structure": {"cell": {"a": 7.972, "c": 3.969}, "sites": [["Y", "3f", 0.3905, 0, 0], ["Sc", "3g", 0.7726, 0, 0.5], ["Ni", "1a", 0, 0, 0], ["Te", "2d", "1/3", "2/3", 0.5]], "relaxed_in": "r²SCAN", "starting_structure": "a calculated one from the Open Quantum Materials Database", "slab": {"atoms": 27, "thickness_A": 12.0, "surface_cell": {"a": 3.97, "b": 13.81, "gamma": 90.0}}}, "values": {"mean_surface_energy_J_per_m2": 0.91, "work_function_eV": [3.43, 2.93], "mean_tensile_surface_stress_averaged_over_directions_N_per_m": 0.7, "outer_atoms_move_out_from_slab_middle_A": [{"Sc": 0.08}, {"Sc": -0.08}]}, "ground_state": {"method": "r²SCAN", "program": "dft", "energy_above_hull_meV_per_atom": 10, "magnetic_order": "ferromagnetic", "kind_of_order_is_decided_in_this_method": false}, "notes_on_the_results": {"notes": ["Another cut of this face gives 0.96 J/m², as the mean of its two sides.", "The remaining notes are on the crystal's structure and ground state.", "The magnetic order is undecided, since the lowest states are too close to rank with confidence. DFT often gives a metal weak moments that the real one lacks, so this one's may not be real."]}, "run_times": {"this_property": ["The learned potential PET-OMat, first guess at the structure, which DFT may not use (9 atoms): 12 s on 4 vCPUs (AMD EPYC).", "The learned potential PET-OMat, screening and relaxations of candidate slabs, 3 runs (at most 96 atoms): from 19 s (1 face) to 2.6 min (9 faces) on 16 vCPUs (AMD EPYC), summing to 4.1 min.", "r²SCAN relaxation in a fixed cell, 4 runs (spin-polarised, cell with vacuum): from 2.1 min (27 atoms, 30 k-points, 5 steps) to 6.7 min (18 atoms, 50 k-points, 9 steps) on 16 vCPUs, summing to 16 min.", "r²SCAN single point, 10 runs (spin-polarised): from 33 s (9 atoms, 833 k-points) to 8.6 min (18 atoms, 98 k-points, cell with vacuum) on 16 vCPUs, summing to 37 min.", "Together these used 15 vCPU-hours.", "These runs were for 4 cuts of its faces together."]}}